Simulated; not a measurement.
{"formula": "EuPb3", "space_group": "Pm-3m", "property": "orbital make-up of the electronic states", "method": {"name": "r²SCAN, with Löwdin's projections of the states", "program": "our DFT code", "known_error": "In our tests on 61 crystals, our DFT code and VASP agreed within 0.05 eV on a centre and 1 point on a share nine times in ten, but another choice of orbitals often changes a share by 10 to 60% of itself, and typically moves a centre by 0.1 eV, or by 0.3 for an early metal's d and 0.7 for a metal's p."}, "notes": ["Our DFT code projects the states on free atoms' orbitals, made orthogonal by Löwdin's method, and our own script averages over energy, so counts and shares are approximate.", "A shell's centre is the mean energy of the middle 80% of its filled states, over all its element's atoms, and its marks are the means around their 10% and 90% points. Its count includes its share of the bonds, so a formally empty shell has one too.", "Energies are from the Fermi level, and states are counted down to −12 eV, or −17 for Eu 5d, Pb 6s and Pb 6p. A shell may have gaps between its marks, so its centre is a mean and needn't be a level. Weight in a distant band can pull a mark far out, and the centre too.", "Densities of states are of both spins, and are converged to about 5%, except beside narrow peaks and in dips. Those at the Fermi level are averaged over about 0.1 eV, so beside a steep edge they take in its tail.", "The rest of the states lies in shells that aren't named, such as most elements' outer s, or in no orbital, as between the atoms. Most metals' empty p shells aren't projected on, so their neighbours' counts and shares take in part of that weight.", "The d shell of Eu is wide enough to take in part of the neighbours' states, so its weight in the filled states and at the Fermi level can be too high.", "These states are calculated without spin–orbit coupling, which would split Eu 4f and Pb 6p.", "The remaining notes are on the crystal's structure and ground state.", "r²SCAN puts Eu's filled 4f levels too high, which narrows the gap of a compound of divalent Eu or closes it, and its volume can be 5% too small.", "r²SCAN can choose the wrong magnetic order in a metal."], "caution": "The crystal's structure or ground state is in some doubt; see the notes after the results.", "values": {"filled_shells": {"Eu 5d": {"electrons_per_atom": 1.8, "centre_eV": -3.31, "lower_mark_eV": -9.1, "upper_mark_eV": -0.6}, "Eu 4f": {"electrons_per_atom": 6.9, "centre_eV": -0.65, "lower_mark_eV": -0.8, "upper_mark_eV": -0.5}, "Pb 6s": {"electrons_per_atom": 1.6, "centre_eV": -8.54, "lower_mark_eV": -10.5, "upper_mark_eV": -4.6}, "Pb 6p": {"electrons_per_atom": 2.3, "centre_eV": -2.39, "lower_mark_eV": -6.9, "upper_mark_eV": -0.8}}, "states_at_the_fermi_level_per_eV_per_atom": 0.27, "mean_states_per_eV_per_atom_in_ranges_from_the_fermi_level": {"−1.5 to 0 eV": 1.62, "−0.3 to 0 eV": 0.19, "0 to 0.3 eV": 0.57, "0 to 1.5 eV": 0.57}, "shares_at_the_fermi_level_percent": {"Pb 6p": 57, "Eu 5d": 22, "Eu 4f": 12, "Pb 6s": 6, "the rest": 3}, "states_at_the_fermi_level_per_eV_per_atom_of_its_element": {"Eu 5d": 0.24, "Eu 4f": 0.13, "Pb 6s": 0.021, "Pb 6p": 0.2}}, "structure": {"cell": {"a": 4.932}, "sites": [["Eu", "1a", 0, 0, 0], ["Pb", "3c", 0, 0.5, 0.5]], "relaxed_in": "r²SCAN", "starting_structure": "a measured one from the Crystallography Open Database"}, "ground_state": {"method": "r²SCAN", "program": "our DFT code", "energy_above_hull_meV_per_atom": 0, "magnetic_order": "antiferromagnetic"}, "notes_on_the_results": {"notes": ["Within 1.5 eV of the Fermi level the density of states, per eV and atom and averaged over about 0.1 eV, is highest (7.08) at −0.65 eV. It stays above half of that from −0.78 to −0.53 eV. Within 1.5 eV of the Fermi level it is lowest (0.18) at −0.15 eV.", "The remaining notes are on the crystal's structure and ground state.", "Learned potentials relaxed some other structures of this formula and put them higher, and DFT didn't calculate them, so one may still be lower.", "Spin–orbit coupling takes the ground state's density of states at the Fermi level from 0.27 to 0.40 per eV per atom."]}, "run_times": {"this_property": ["Our DFT code, r²SCAN single point with density of states (8 atoms, 196 k-points, 1,183-point k-mesh for the density of states, spin-polarised): 18 s on 16 vCPUs (AMD EPYC)."]}}